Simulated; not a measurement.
{"formula": "Ca2NiIr3Ge4", "space_group": "P-4m2", "property": "plasma frequency and Fermi velocity", "method": {"name": "r²SCAN", "program": "The DFT code and BoltzTraP2 26.3.1", "known_error": "In our tests on 28 metals, its plasma frequencies missed the measured ones by 13% in the median and were mostly too high, most of all in the magnets Fe and FeSn, at 1.7 and 2.6 times the measured."}, "notes": ["BoltzTraP2 interpolated the bands from 720 irreducible k-points. The sums over the Fermi surface are at 300 K, without spin–orbit coupling. The plasma frequency is Drude's, unscreened. All electrons are taken to have one mean free path λ, which isn't calculated. Correlations that make electrons heavier are left out.", "These are the figures of the magnetic order that is given, and can change much with that order."], "caution": "The crystal's structure or ground state is in some doubt; see the notes after the results.", "values": {"plasma_frequency_eV": 3.95, "rms_fermi_velocity_1e5_m_per_s": 4.4, "resistivity_times_mean_free_path_1e-16_ohm_m2": 15.2, "lowest_plasma_frequency_eV": 2.41, "highest_plasma_frequency_eV": 4.53, "resistivity_times_mean_free_path_along_best_axis_1e-16_ohm_m2": 11.9, "resistivity_times_mean_free_path_along_worst_axis_1e-16_ohm_m2": 33.6, "spin_polarisation_of_current_percent": 9}, "structure": {"cell": {"a": 4.165, "c": 10.195}, "sites": [["Ca", "2g", 0, 0.5, 0.2481], ["Ni", "1a", 0, 0, 0], ["Ir", "1b", 0.5, 0.5, 0], ["Ir", "2g", 0, 0.5, 0.6316], ["Ge", "1c", 0.5, 0.5, 0.5], ["Ge", "1d", 0, 0, 0.5], ["Ge", "2g", 0, 0.5, 0.8738]], "relaxed_in": "r²SCAN", "starting_structure": "a calculated one from the Alexandria database"}, "ground_state": {"method": "r²SCAN", "program": "dft", "energy_above_hull_meV_per_atom": 69, "magnetic_order": "ferromagnetic", "kind_of_order_is_decided_in_this_method": false}, "notes_on_the_results": {"notes": ["The plasma frequency is 4.53 eV in the ab plane and 2.41 along c, with a root mean square of 3.95.", "The resistivity times λ is 11.9 × 10⁻¹⁶ Ω m² in the ab plane and 33.6 along c, with a harmonic mean of 15.2.", "The mean plasma frequency is 2.92 eV for the majority spin and 2.66 eV for the minority spin, which add in squares. In these sums the two spins have 0.30 and 0.24 states per eV and atom, with root-mean-square velocities of 4.37 and 4.44 × 10⁵ m/s. With one relaxation time, the current's spin polarisation is 9%, in favour of the majority spin.", "The remaining notes are on the crystal's structure and ground state.", "The magnetic order is undecided, since the lowest states are too close to rank with confidence. DFT often gives a metal weak moments that the real one lacks, so this one's may not be real."]}, "run_times": {"this_property": ["r²SCAN single point with band energies, 8 runs (10 atoms, 576 k-points, spin-polarised): from 21 s (bands at 50 k-points) to 73 s (bands at 360 k-points) on 16 vCPUs (AMD EPYC), summing to 7.7 min.", "BoltzTraP2, band interpolation and Boltzmann transport, 4 runs (10 atoms): from 6 s (16 bands, 50 irreducible k-points) to 11 s (17 bands, 720 irreducible k-points) on 4 vCPUs (Intel Xeon), summing to 32 s.", "Together these used 2.1 vCPU-hours."]}}